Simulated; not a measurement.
{"formula": "Ga5As3Se3", "space_group": "Pmm2", "property": "point defect", "of": {"defect": "Si on Ga's site", "site": ["Ga", "2g", 0, 0.3419, 0.0079]}, "method": {"name": "r²SCAN+rVV10 supercell at one k-point, searched from several starting structures in PBEsol, corrected for its size, and set against HSE06's band edges", "program": "VASP 6.6.1, with our DFT code for the band edges and the permittivity, and pydefect 0.10.1 for the correction"}, "notes": ["Charges from +1 to −1 were calculated, in a supercell of 55 atoms whose images lie 9.7 Å apart. There, at one mean-value k-point, away from Γ, VASP relaxed 13 defect structures with PBEsol, and then, with r²SCAN+rVV10, the best at each charge that the defect held. A relaxation stops, often at its first step in the second functional, once it is predicted to gain under 4 meV more in the first or 8 meV in the second, and that gain is counted. One that runs out of steps may have up to 50 meV left. The size correction (after Kumagai and Oba) uses a static permittivity of 11.1 to 12.8 by axis. Of three sites it is on the one that is lowest at a charge of +1, by 0.00 and 0.04 eV in PBEsol. Its other charges were started only there, and on another site its levels may differ."], "caution": "Some of these results are doubtful; see the notes after them.", "structure": {"cell": {"a": 3.932, "b": 11.768, "c": 5.62}, "sites": [["Ga", "1a", 0, 0, 0], ["Ga", "2g", 0, 0.3419, 0.0079], ["Ga", "2h", 0.5, 0.1695, 0.5033], ["As", "1c", 0.5, 0, 0.2541], ["As", "2g", 0, 0.1718, 0.7573], ["Se", "1b", 0, 0.5, 0.7553], ["Se", "2h", 0.5, 0.3454, 0.2768]], "relaxed_in": "r²SCAN+rVV10", "starting_structure": "a calculated one, made by putting other elements into a structure from the Materials Project or the Crystallography Open Database and relaxing it with the learned potential PET-OMat"}, "values": {"host_band_gap_eV": 1.47, "stable_charges": [1, 0], "transition_levels": [{"charges": "+1/0", "above_valence_band_eV": 1.41, "below_conduction_band_eV": 0.06}], "formation_energy_with_fermi_level_at_valence_band_top_eV": {"+1": -0.16, "0": 1.25, "-1": 2.76}, "formation_energy_with_fermi_level_in_mid_gap_eV": 0.58, "growth_for_these_energies": {"favours_the_defect": "most", "chemical_potentials_from_elements_at_0_K_eV": {"Si": 0.0, "Ga": -0.6}, "in_equilibrium_with": ["the phases into which the crystal would decompose, in its place", "elemental Si", "solid Ga₂Se₃ from the Materials Project", "solid SiSe₂ (structure by analogy)"]}, "unpaired_electrons": {"+1": 0, "0": 1}}, "ground_state": {"method": "r²SCAN+rVV10", "program": "our DFT code", "energy_above_hull_meV_per_atom": 7, "magnetic_order": "none"}, "notes_on_the_results": {"notes": ["Aligned by the mean electrostatic potential, HSE06's valence-band top lies 0.28 eV below r²SCAN+rVV10's, and its conduction-band bottom 0.26 eV above r²SCAN+rVV10's, whose gap is 0.93 eV with the supercell's settings. Unless it is said below, a deep level stays put while those edges move, so its depth changes by that edge's shift.", "No negative state was found to be stable in the gap (though the crossing (0/−1) lies only 0.04 eV inside the conduction band).", "At a charge of +1, it has 3 Se at 2.23 to 2.36 Å and 1 As at 2.38 Å, where Ga had 3 Se at 2.34 to 2.48 Å and 1 As at 2.45 Å. At a charge of 0, with one unpaired electron and 58% of the atoms' spin on one Si and two Se, it has 3 Se at 2.26 to 2.44 Å and 1 As at 2.43 Å, where Ga had 3 Se at 2.34 to 2.48 Å and 1 As at 2.45 Å.", "These energies put the crystal 7 meV per atom above its competing phases of other formulas, which is within the functional's error, so it is taken as level with them, which narrows the chemical potentials' range or fixes them.", "These further numbers aren't settled. At a charge of 0 the search for a trapped electron found one that is bound by 0.04 eV, but only 25% of it lies on its leading atom. The distortion that traps the electron costs 0.58 eV, so that its light would peak at 0.85 eV.", "With the Fermi level less than 0.16 eV above the valence-band top its energy is below zero, so it would form until it had pushed the Fermi level back.", "At a charge of −1, where it isn't stable, the last carriers may be the band's own, which only so small a cell holds near the defect. The level (+1/0) lies inside r²SCAN's own conduction band, and would leave the gap if it moved with that edge to HSE06's. Only the nearest neighbours are listed, so longer bonds may be left out.", "The remaining notes are on the crystal's structure and ground state.", "At its size, the gap in r²SCAN+rVV10 is typically 20 to 40% too narrow, by our tests, and can be under half the real one."], "on_the_method": {"known_error": "Twenty donors' levels were 0.15 eV from measured ones on average, but the seven deeper than 0.1 eV were 0.4 off and the worst 1.4; formation energies were 0.5 eV off for Schottky and Frenkel pairs, nearly all in halides, and a like calculation of neutral oxygen vacancies was 0.8 eV off."}}, "run_times": {"this_property": ["Our DFT code, r²SCAN single point, 2 runs (11 atoms): 19 s (32 k-points) and 36 s (140 k-points) on 4 vCPUs (AMD EPYC).", "Our DFT code, r²SCAN single point with band energies (11 atoms, 100 k-points, bands at 118 k-points): 21 s on 16 vCPUs (AMD EPYC).", "Our DFT code, r²SCAN single point with band energies (11 atoms, 100 k-points, bands at 26 k-points): 25 s on 4 vCPUs (AMD EPYC).", "Our DFT code, HSE06 single point with band energies (11 atoms, 64 k-points, bands at 1 k-point): 3.2 min on 16 vCPUs (Intel Xeon).", "Our DFT code, r²SCAN single point with band energies (11 atoms, 72 k-points, bands at 4 k-points): 24 s on 4 vCPUs (Intel Xeon).", "Our DFT code, r²SCAN DFPT Γ-point phonons, permittivity and Born charges with their ground state (11 atoms, 100 k-points, further k-points of its own for the field's response): 3.0 min on 16 vCPUs (Intel Xeon).", "pydefect, finite-size charge corrections, 20 runs: 1 to 3 s each on 4 vCPUs, summing to 40 s.", "Its runs, timed or not, include those on the perfect crystal, and any on an element, but not those behind its hull of competing phases."]}}